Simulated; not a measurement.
{"formula": "ScNiSn", "space_group": "P-62m", "property": "shifts of the vibrations at Γ with pressure", "method": {"name": "harmonic modes at Γ, from force constants by perturbation theory in r²SCAN, in cells with 2% less and more volume, with the shape and atoms relaxed", "program": "The DFT code, with our own scripts for the modes and their slopes", "known_error": "In our only test on a metal, Sb, the slope was nearly twice the measured one, while in 14 insulators without moments, half of 62 measured slopes, all under 10 cm⁻¹ per GPa, were met within 0.4."}, "notes": ["A Grüneisen parameter is −d ln ν/d ln V, and a slope is that times the frequency over the bulk modulus, both at zero pressure and 0 K.", "In our tests, two codes' Grüneisen parameters differed by up to 0.15 for lines above 170 cm⁻¹, and mostly by up to 0.4 for those from 90 to 150, and none under 90 was compared. For a line near 90 cm⁻¹ that pressure softens fast, they were −5.9 and −4.4.", "In our tests on 20 non-magnetic metals in r²SCAN, 1.5 times the k-points along each axis changed the highest line's Grüneisen parameter by 3% or less in 18, and by 10 and 14% in the other two.", "The k-points can move a metal's low modes far: in our tests a denser mesh raised one by half in one metal, and made a large imaginary one real in another.", "The values leave out spin–orbit coupling."], "caution": "Some of these results are doubtful; see the notes after them.", "values": {"highest_mode_slope_cm-1_per_GPa": 3.7, "highest_mode_gruneisen_parameter": 1.73, "least_gruneisen_parameter_of_modes_from_50_cm-1": 1.1, "modes": [{"frequency_cm-1": 96, "symmetry": "A2′", "allowed_in": "neither Raman nor infrared", "gruneisen_parameter": 1.8, "slope_cm-1_per_GPa": 1.5, "kinetic_energy_and_motion": "Sn 74%, Sc 26%"}, {"frequency_cm-1": 122, "symmetry": "E″", "allowed_in": "Raman", "gruneisen_parameter": 1.8, "slope_cm-1_per_GPa": 1.9, "kinetic_energy_and_motion": "Sn 96%"}, {"frequency_cm-1": 126, "symmetry": "A1″", "allowed_in": "neither Raman nor infrared", "gruneisen_parameter": 1.8, "slope_cm-1_per_GPa": 2.0, "kinetic_energy_and_motion": "Ni 100%"}, {"frequency_cm-1": 126, "symmetry": "E′", "allowed_in": "Raman and infrared", "gruneisen_parameter": 1.1, "slope_cm-1_per_GPa": 1.2, "kinetic_energy_and_motion": "Sn 68%, Ni 29%"}, {"frequency_cm-1": 128, "symmetry": "A1′", "allowed_in": "Raman", "gruneisen_parameter": 2.0, "slope_cm-1_per_GPa": 2.2, "kinetic_energy_and_motion": "Sn 72%, Sc 28%"}, {"frequency_cm-1": 131, "symmetry": "A2″", "allowed_in": "infrared", "gruneisen_parameter": 1.4, "slope_cm-1_per_GPa": 1.6, "kinetic_energy_and_motion": "Ni 83%, Sn 17%"}, {"frequency_cm-1": 165, "symmetry": "E′", "allowed_in": "Raman and infrared", "gruneisen_parameter": 2.6, "slope_cm-1_per_GPa": 3.8, "kinetic_energy_and_motion": "Sc 75%, Ni 20%"}, {"frequency_cm-1": 176, "symmetry": "E′", "allowed_in": "Raman and infrared", "gruneisen_parameter": 1.65, "slope_cm-1_per_GPa": 2.5, "kinetic_energy_and_motion": "Ni 76%"}, {"frequency_cm-1": 182, "symmetry": "E″", "allowed_in": "Raman", "gruneisen_parameter": 2.02, "slope_cm-1_per_GPa": 3.2, "kinetic_energy_and_motion": "Sc 96%"}, {"frequency_cm-1": 193, "symmetry": "E′", "allowed_in": "Raman and infrared", "gruneisen_parameter": 2.07, "slope_cm-1_per_GPa": 3.5, "kinetic_energy_and_motion": "Ni 80%, Sn 17%"}, {"frequency_cm-1": 198, "symmetry": "A2″", "allowed_in": "infrared", "gruneisen_parameter": 2.03, "slope_cm-1_per_GPa": 3.5, "kinetic_energy_and_motion": "Sc 61%, Ni 37%"}, {"frequency_cm-1": 206, "symmetry": "E′", "allowed_in": "Raman and infrared", "gruneisen_parameter": 2.14, "slope_cm-1_per_GPa": 3.9, "kinetic_energy_and_motion": "Ni 68%, Sn 30%"}, {"frequency_cm-1": 216, "symmetry": "A2″", "allowed_in": "infrared", "gruneisen_parameter": 2.09, "slope_cm-1_per_GPa": 4.0, "kinetic_energy_and_motion": "Ni 54%, Sn 28%, Sc 18%"}, {"frequency_cm-1": 228, "symmetry": "A2′", "allowed_in": "neither Raman nor infrared", "gruneisen_parameter": 1.78, "slope_cm-1_per_GPa": 3.6, "kinetic_energy_and_motion": "Sc 74%, Sn 26%"}, {"frequency_cm-1": 243, "symmetry": "A1′", "allowed_in": "Raman", "gruneisen_parameter": 1.84, "slope_cm-1_per_GPa": 3.9, "kinetic_energy_and_motion": "Sc 72%, Sn 28%"}, {"frequency_cm-1": 244, "symmetry": "E′", "allowed_in": "Raman and infrared", "gruneisen_parameter": 1.73, "slope_cm-1_per_GPa": 3.7, "kinetic_energy_and_motion": "Sc 85%"}], "bulk_modulus_GPa": 114, "percent_change_of_axes_for_1_percent_of_volume": {"a": 0.28, "c": 0.44}}, "structure": {"cell": {"a": 7.188, "c": 3.529}, "sites": [["Sc", "3f", 0.396, 0, 0], ["Ni", "1a", 0, 0, 0], ["Ni", "2d", "1/3", "2/3", 0.5], ["Sn", "3g", 0.7297, 0, 0.5]], "relaxed_in": "r²SCAN", "starting_structure": "a calculated one from the Materials Project"}, "ground_state": {"method": "r²SCAN", "program": "dft", "energy_above_hull_meV_per_atom": 0, "magnetic_order": "none"}, "notes_on_the_results": {"notes": ["If it's really a metal, free electrons largely hide the infrared lines.", "Its harmonic spectrum, by frozen waves, has a mode of 57i cm⁻¹ at A, so the crystal may distort at 0 K, and all of this is for the undistorted structure."]}, "run_times": {"this_property": ["r²SCAN relaxation in a fixed cell, 7 runs (9 atoms, 686 k-points): from 11 s (2 steps) to 17 s (4 steps) on 16 vCPUs (AMD EPYC), summing to 94 s.", "r²SCAN DFPT Γ-point phonons with their ground state, 3 runs (9 atoms, 686 k-points): 19 to 21 min each on 16 vCPUs (AMD EPYC), summing to 61 min.", "Together these used 17 vCPU-hours."]}}